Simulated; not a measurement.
{"formula": "Ca3Pd4Bi2", "space_group": "C2/m", "property": "Bader charges", "method": {"name": "r²SCAN, with Bader's analysis of the density", "program": "our DFT code", "known_error": "In our tests on over 100 crystals, our DFT code's and VASP's mean charges of an element differed by 0.01 e in the median, and by about 0.3 e at most, in perchlorates, where our DFT code's match a calculation with all the electrons."}, "notes": ["Sites are numbered by element in the order of the structure's list, and are given only where an element's atoms differ by 0.05 e or more.", "A Bader charge is not an oxidation state: in a salt it's usually smaller, and in an alloy it also counts how the atoms share the space.", "Our own script averages the atoms' charges, and gives any maximum of the density on a bond between two like atoms of a non-metal or metalloid to those atoms.", "Electrons between the atoms, as in an electride, count as an atom's unless the density has a maximum there.", "The values leave out spin–orbit coupling."], "structure": {"cell": {"a": 10.243, "b": 4.655, "c": 8.961, "beta": 95.24}, "sites": [["Ca", "2a", 0, 0, 0], ["Ca", "4i", 0.3696, 0, 0.6104], ["Pd", "4i", 0.0803, 0, 0.626], ["Pd", "4i", 0.2661, 0, 0.912], ["Bi", "4i", 0.3299, 0, 0.2216]], "relaxed_in": "r²SCAN", "starting_structure": "a calculated one from the Alexandria database"}, "values": {"mean_charges_e": {"Ca": 1.41, "Pd": -0.84, "Bi": -0.44}, "charges_of_unlike_sites_e": {"Ca1": 1.46, "Ca2": 1.39, "Pd1": -0.97, "Pd2": -0.72}, "mean_basin_volumes_Å3": {"Ca": 14.8, "Pd": 25.6, "Bi": 32.9}}, "ground_state": {"method": "r²SCAN", "program": "our DFT code", "energy_above_hull_meV_per_atom": 78, "magnetic_order": "none"}, "run_times": {"this_property": ["Our DFT code, r²SCAN single point with Bader charges (9 atoms, 450 k-points): 11 s on 16 vCPUs (AMD EPYC)."]}}